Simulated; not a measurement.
{"formula": "LiCd", "space_group": "Fd-3m", "property": "plasma frequency and Fermi velocity", "method": {"name": "r²SCAN", "program": "The DFT code and BoltzTraP2 26.3.1", "known_error": "In our tests on 28 metals, its plasma frequencies missed the measured ones by 13% in the median and were mostly too high, most of all in the magnets Fe and FeSn, at 1.7 and 2.6 times the measured."}, "notes": ["BoltzTraP2 interpolated the bands from 104 irreducible k-points. The sums over the Fermi surface are at 300 K, without spin–orbit coupling. The plasma frequency is Drude's, unscreened. All electrons are taken to have one mean free path λ, which isn't calculated. Correlations that make electrons heavier are left out."], "caution": "The crystal's structure or ground state is in some doubt; see the notes after the results.", "structure": {"origin_choice": 2, "cell": {"a": 6.671}, "sites": [["Li", "8a", 0.125, 0.125, 0.125], ["Cd", "8b", 0.375, 0.375, 0.375]], "relaxed_in": "r²SCAN", "starting_structure": "a calculated one from the Materials Project"}, "values": {"plasma_frequency_eV": 7.5, "rms_fermi_velocity_1e5_m_per_s": 11.3, "resistivity_times_mean_free_path_1e-16_ohm_m2": 10.1}, "ground_state": {"method": "r²SCAN", "program": "dft", "energy_above_hull_meV_per_atom": 0, "magnetic_order": "none"}, "notes_on_the_results": {"notes": ["On their own k-mesh, these sums have 0.31 states per eV and atom at the Fermi level.", "The remaining notes are on the crystal's structure and ground state.", "Learned potentials relaxed some other structures of this formula and put them higher, and DFT didn't calculate them, so one may still be lower."]}, "run_times": {"this_property": ["r²SCAN single point with band energies, 3 runs (4 atoms, 9×9×9 k-mesh): from 7 s (bands at 45 k-points) to 14 s (bands at 320 k-points) on 4 vCPUs (AMD EPYC), summing to 29 s.", "BoltzTraP2, band interpolation and Boltzmann transport, 2 runs (4 atoms, 3 bands): 11 s (45 irreducible k-points) and 13 s (104 irreducible k-points) on 4 vCPUs (AMD EPYC).", "Together these used 3.5 vCPU-minutes."]}}